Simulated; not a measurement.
{"formula": "Sr2OSe", "space_group": "P4/nmm", "property": "infrared spectrum", "method": {"name": "r²SCAN+rVV10, from the harmonic vibrations at Γ and the Born charges, with the response to a field in r²SCAN", "program": "dft", "known_error": "In our tests of r²SCAN on 200 measured infrared and Raman lines of 41 crystals, half of the frequencies were within 1.6% and nine in ten within 7%, soft ones worst, but no intensity was compared with a measurement."}, "notes": ["By symmetry, the optical modes are 3A1g + B1g + 4Eg, seen in Raman spectra alone; and 3A2u + 3Eu, seen in infrared spectra alone.", "Only a few kinds of bond are examined in naming a mode's motion, so it may also stretch others.", "The lines are at their harmonic, transverse frequencies. Stability away from Γ wasn't calculated. Intensities are areas, averaged over directions and for a mole of the formula as it's written. A relative one has the largest as 100, and is null where symmetry forbids the line. Brackets give the direction of the field that is absorbed. Only the main shares of the kinetic energy are given.", "The remaining notes are on the crystal's structure and ground state.", "The gap in r²SCAN+rVV10 is typically 20 to 30% too narrow, by our tests."], "values": {"infrared_active_lines": 6, "strongest_line_cm-1": 329, "its_intensity_km_per_mol": 961, "total_intensity_km_per_mol": 1937, "highest_polar_longitudinal_frequency_cm-1": 496, "lines": [{"frequency_cm-1": 59, "symmetry": "Eg", "relative_intensity": null, "raman_active": true, "kinetic_energy": "Se 52%, Sr 46%"}, {"frequency_cm-1": 69, "symmetry": "B1g", "relative_intensity": null, "raman_active": true, "kinetic_energy": "Sr 100%"}, {"frequency_cm-1": 74, "symmetry": "Eu (⊥ c)", "relative_intensity": 1, "raman_active": false, "kinetic_energy": "Sr 77%, Se 18%"}, {"frequency_cm-1": 97, "symmetry": "A2u (∥ c)", "relative_intensity": 11, "raman_active": false, "kinetic_energy": "Se 61%, Sr 39%"}, {"frequency_cm-1": 98, "symmetry": "Eu (⊥ c)", "relative_intensity": 30, "raman_active": false, "kinetic_energy": "Se 52%, Sr 48%"}, {"frequency_cm-1": 104, "symmetry": "Eg", "relative_intensity": null, "raman_active": true, "kinetic_energy": "Sr 55%, Se 45%"}, {"frequency_cm-1": 119, "symmetry": "A1g", "relative_intensity": null, "raman_active": true, "kinetic_energy": "Se 99%"}, {"frequency_cm-1": 151, "symmetry": "A1g", "relative_intensity": null, "raman_active": true, "kinetic_energy": "Sr 95%"}, {"frequency_cm-1": 171, "symmetry": "Eg", "relative_intensity": null, "raman_active": true, "kinetic_energy": "Sr 84%"}, {"frequency_cm-1": 194, "symmetry": "A2u (∥ c)", "relative_intensity": 2, "raman_active": false, "kinetic_energy": "Sr 91%"}, {"frequency_cm-1": 328, "symmetry": "Eg", "relative_intensity": null, "raman_active": true, "kinetic_energy": "O 85%, Sr 15%", "motion": "stretches Sr–O"}, {"frequency_cm-1": 329, "symmetry": "Eu (⊥ c)", "relative_intensity": 100, "raman_active": false, "kinetic_energy": "O 89%", "motion": "stretches Sr–O"}, {"frequency_cm-1": 416, "symmetry": "A2u (∥ c)", "relative_intensity": 57, "raman_active": false, "kinetic_energy": "O 94%", "motion": "stretches Sr–O"}, {"frequency_cm-1": 433, "symmetry": "A1g", "relative_intensity": null, "raman_active": true, "kinetic_energy": "O 94%", "motion": "stretches Sr–O"}]}, "structure": {"origin_choice": 2, "cell": {"a": 4.622, "c": 9.151}, "sites": [["Sr", "2a", 0.75, 0.25, 0], ["Sr", "2c", 0.25, 0.25, 0.3432], ["O", "2c", 0.25, 0.25, 0.0884], ["Se", "2c", 0.25, 0.25, 0.6902]], "relaxed_in": "r²SCAN+rVV10", "starting_structure": "a calculated one from the Alexandria database"}, "ground_state": {"method": "r²SCAN+rVV10", "program": "dft", "energy_above_hull_meV_per_atom": 71, "magnetic_order": "none"}, "notes_on_the_results": {"notes": ["The Born charges, as means over directions and each element's atoms, are 2.48 for Sr, −2.70 for O and −2.26 for Se."]}, "run_times": {"this_property": ["r²SCAN+rVV10 finite-difference Γ-point phonons with their ground state (8 atoms, 64 k-points): 17 s on 16 vCPUs (AMD EPYC).", "r²SCAN DFPT permittivity and Born charges with their ground state (8 atoms, 64 k-points, further k-points of its own for the field's response): 38 s on 4 vCPUs (Intel Xeon).", "Together these used 7.1 vCPU-minutes."]}}